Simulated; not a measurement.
{"formula": "MgRhAsO6", "space_group": "P-31c", "property": "magnetocrystalline anisotropy and orbital moments", "method": {"name": "r²SCAN with spin–orbit coupling, in the projected form, by second variation", "program": "dft", "known_error": "Our tests hardly cover such a crystal, and so don't give its error. r²SCAN has no unique form for spins that can tilt. On 60 random magnets with small cells, in the DFT code but with older PAW data and coarser k-meshes, the spin–orbit part in its multicollinear form, which we trust less, differed from the projected form's by a median of 21%, and had the other sign for 6. In the projected form, second variation came within 10% of self-consistent runs for 56 of the 58 of those that had both."}, "notes": ["With 4d and 5d ions we have set three insulators against measurements, whose sizes are uncertain by a factor of two or three. For SrRu₂O₆ and NaOsO₃ r²SCAN gave the measured easy axis, but a smaller size, by up to about five times, or fifteen with canting left out. For (NH₄)₂ReF₆, with rubidium standing in for its ammonium, it gave about twice the size that a powder's susceptibility suggests, and the other sign.", "The anisotropy is for 0 K, and includes the dipolar energy. We haven't tested the orbital moments against measurements.", "The remaining notes are on the crystal's structure and ground state.", "r²SCAN can choose the wrong magnetic order, or give one to a crystal that really has none."], "caution": "Some of these results are doubtful; see the notes after them.", "values": {"anisotropy_constant_MJ_per_m3": -0.12, "anisotropy_energy_meV_per_magnetic_atom": -0.068, "easy_plane_at_right_angles_to": "c", "direction_is_clear_of_the_known_error": null, "orbital_moments_μB": {"spins along c": {"Rh": 0.033, "O": 0.004}, "spins along [1 −1 0]": {"Rh": 0.064, "O": 0.005}}}, "structure": {"cell": {"a": 4.935, "c": 8.867}, "sites": [["Mg", "2b", 0, 0, 0], ["Rh", "2c", "1/3", "2/3", 0.25], ["As", "2d", "2/3", "1/3", 0.25], ["O", "12i", 0.0179, 0.3622, 0.6362]], "relaxed_in": "r²SCAN", "starting_structure": "a calculated one from the Alexandria database"}, "ground_state": {"method": "r²SCAN", "program": "dft", "energy_above_hull_meV_per_atom": 101, "magnetic_order": "antiferromagnetic"}, "notes_on_the_results": {"notes": ["In the calculated order, spins are parallel out to 4.93 Å, and opposed in all of the Rh–Rh pairs at 5.27 Å and in all at 7.22 Å. The real crystal's pattern can be another.", "These values may be far off, even in sign, since it is an insulator whose Rh has a d orbital of the minority spin that is 72% full.", "Spin–orbit coupling is added to the collinear state by second variation. In r²SCAN the spin moments within atomic spheres are Rh ±0.73, O ±0.15 μB. Without spin–orbit coupling, and on a rough k-mesh, the gap is about 0.2 eV.", "The spins come out lying in the plane at right angles to c. Along c they cost 0.068 meV per magnetic atom more, so K = −0.117 MJ/m³, to within about 0.011 from the k-points and their smearing. In our tests on insulators semilocal functionals have missed by as much as this K, so which direction is easiest is in some doubt.", "In meV per magnetic atom, the energy along [1 −1 0] less that along c is made of −0.054 from spin–orbit coupling in second variation and −0.014 from the dipolar fields between the atoms (without a sample's shape). Half the change in each element's spin–orbit energy is Mg +0.001, Rh −0.026, As −0.021, O +0.015. That splits what two elements cause together equally between them, and would add up to the first part if second order were exact. Here the shares add up to −0.031, which is far from it, so they are at best a rough guide to which element causes the anisotropy.", "Orbital moments are means over a site's atoms, projected on orthogonalised (Löwdin) atomic orbitals, in second variation, and positive where parallel to the atom's spin.", "The dipolar part is summed over the spin density of the run without spin–orbit coupling. It leaves out each atom's field on itself, taking an atom to be all the points that lie nearest to it. With touching spheres as the atoms, it would be −0.013 meV per magnetic atom, in place of −0.014.", "In its projected form, r²SCAN sees the spin density only along the direction that is being tested, so a tilt of the spins away from that direction has no exchange field.", "The finest k-mesh has 2,025 points, with a smearing of 0.05 eV. The directions are compared by their free energies at that smearing. Summing the second variation by tetrahedra, which have no smearing but converge more slowly with the k-mesh, would make the whole energy along [1 −1 0] less that along c −0.081 meV per magnetic atom, in place of −0.068. The PAW data and the cutoff, of 594 eV, are the defaults of the DFT code.", "The remaining notes are on the crystal's structure and ground state.", "Without a U, the gap in r²SCAN of a compound with moments on an open d shell can be several times too narrow.", "The ground state leaves out spin–orbit coupling, which is strong on Rh, and can change or remove the moments, and with them the order and any gap."]}, "run_times": {"this_property": ["r²SCAN single point (18 atoms, 75 k-points, spin-polarised): 35 s on 4 vCPUs (Intel Xeon).", "NumPy and SciPy, dipolar sum over the spin density: 20 s on 4 vCPUs (Intel Xeon).", "r²SCAN single point with force-theorem magnetic anisotropy, continued from the converged state, 2 runs (18 atoms, 75 k-points, spin-polarised): 4.5 min (600-point k-mesh for the non-self-consistent bands) and 10 min (2,025-point k-mesh for the non-self-consistent bands) on 4 vCPUs (Intel Xeon).", "Together these used 62 vCPU-minutes."]}}